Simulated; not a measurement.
{"formula": "Na2Mg(CO3)2", "space_group": "R-3", "property": "the elastic constants, and the bulk, shear and Young's moduli", "method": {"name": "small strains, starting from the crystal as relaxed in vdW-DF3-opt2", "program": "VASP 6.6.1", "run_in": "vdW-DF3-opt2", "as_run": ["VASP strained the relaxed crystal, in vdW-DF3-opt2."], "by_quantity": ["bulk modulus: vdW-DF3-opt2, Hill's mean"], "in_general": "The cell is strained slightly along each independent direction, its atoms are relaxed, and the elastic constants are read from the stresses, in the ground state's own method and magnetic order. The moduli are Hill's means for a dense polycrystal at 0 K. They say how a perfect crystal gives at first, and nothing of when it yields or breaks. Our DFT code, VASP or ABINIT gives the forces and stresses, and our own scripts fit the constants to them. Outside our DFT code they also relax the atoms, and they correct VASP's stress for its cutoff."}, "notes": ["VASP strained the relaxed crystal, in vdW-DF3-opt2."], "caution": "Some of these results are doubtful; see the notes after them.", "values": {"bulk_modulus_in_GPa": 74, "shear_modulus_in_GPa": 40, "Young's_modulus_in_GPa": 102}, "structure": {"cell": {"a": 4.943, "c": 16.263}, "sites": [["Na", "6c", 0, 0, 0.1976], ["Mg", "3a", 0, 0, 0], ["C", "6c", 0, 0, 0.4096], ["O", "18f", 0.0432, 0.4477, 0.2557]], "relaxed_in": "vdW-DF3-opt2", "starting_structure": "a measured one from the Crystallography Open Database"}, "notes_on_the_results": {"notes": ["Elastic constants in GPa (atoms relaxed under strains of about 1%, x along a and y in the plane of a and b): C₁₁ = 180, C₁₂ = 48.5, C₁₃ = 33.5, C₃₃ = 104, C₄₄ = 24.5, C₁₄ = −12.9, C₁₅ = 5.3.", "A polycrystal, by Hill's mean: bulk modulus 74.3 GPa, shear modulus 39.9 GPa, Young's modulus 102 GPa, Poisson's ratio 0.27. The crystal is so anisotropic that the mean is only a rough guide, since Reuss's and Voigt's bounds put the shear modulus between 33.6 and 46.3 GPa."]}, "run_times": {"this_calculation": ["The learned potential PET-OMat, finite-difference Hessian to precondition DFT's relaxation, 5 runs (11 atoms): 9 to 13 s each on 4 vCPUs (Intel Xeon), summing to 59 s.", "VASP, vdW-DF3-opt2 relaxation in a fixed cell for the elastic constants, 5 runs (11 atoms, 196 k-points): from 75 s (2 steps) to 4.7 min (3 steps) on 16 vCPUs, summing to 18 min.", "Together these used 4.9 vCPU-hours."]}}